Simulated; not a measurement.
{"formula": "Mo2FeNi", "space_group": "P4/mmm", "property": "orbital make-up of the electronic states", "method": {"name": "r²SCAN, with Löwdin's projections of the states", "program": "our DFT code", "known_error": "In our tests on 61 crystals, our DFT code and VASP agreed within 0.05 eV on a centre and 1 point on a share nine times in ten, but another choice of orbitals often changes a share by 10 to 60% of itself, and typically moves a centre by 0.1 eV, or by 0.3 for an early metal's d and 0.7 for a metal's p."}, "notes": ["Our DFT code projects the states on free atoms' orbitals, made orthogonal by Löwdin's method, and our own script averages over energy, so counts and shares are approximate.", "A shell's centre is the mean energy of the middle 80% of its filled states, over all its element's atoms, and its marks are the means around their 10% and 90% points. Its count includes its share of the bonds, so a formally empty shell has one too.", "Energies are from the Fermi level, and states are counted down to −12 eV, or −17 for Mo 4d. A shell may have gaps between its marks, so its centre is a mean and needn't be a level. Weight in a distant band can pull a mark far out, and the centre too.", "Densities of states are of both spins, and are converged to about 5%, except beside narrow peaks and in dips. Those at the Fermi level are averaged over about 0.1 eV, so beside a steep edge they take in its tail.", "The rest of the states lies in shells that aren't named, such as most elements' outer s, or in no orbital, as between the atoms. Most metals' empty p shells aren't projected on, so their neighbours' counts and shares take in part of that weight.", "The remaining notes are on the crystal's structure and ground state.", "r²SCAN puts the magnetic metals Cr, Fe and Co too low in energy beside many of their compounds, so one that has been made can seem unstable, most of all where that element is among its competing phases.", "r²SCAN can give a metal moments that are too large, or that the real one lacks, and can choose the wrong order."], "caution": "The crystal's structure or ground state is in some doubt; see the notes after the results.", "values": {"filled_shells": {"Mo 4d": {"electrons_per_atom": 5.4, "centre_eV": -2.82, "lower_mark_eV": -5.0, "upper_mark_eV": -0.7}, "Fe 3d": {"electrons_per_atom": 6.7, "centre_eV": -2.61, "lower_mark_eV": -4.4, "upper_mark_eV": -0.7}, "Ni 3d": {"electrons_per_atom": 8.7, "centre_eV": -2.27, "lower_mark_eV": -4.0, "upper_mark_eV": -0.9}}, "states_at_the_fermi_level_per_eV_per_atom": 0.71, "mean_states_per_eV_per_atom_in_ranges_from_the_fermi_level": {"−1.5 to 0 eV": 1.16, "−0.3 to 0 eV": 0.75, "0 to 0.3 eV": 0.76, "0 to 1.5 eV": 0.77}, "shares_at_the_fermi_level_percent": {"Mo 4d": 43, "Fe 3d": 26, "Ni 3d": 23, "the rest": 8}, "states_at_the_fermi_level_per_eV_per_atom_of_its_element": {"Mo 4d": 0.62, "Fe 3d": 0.73, "Ni 3d": 0.65}}, "structure": {"cell": {"a": 3.745, "c": 3.771}, "sites": [["Mo", "2e", 0, 0.5, 0.5], ["Fe", "1a", 0, 0, 0], ["Ni", "1c", 0.5, 0.5, 0]], "relaxed_in": "r²SCAN", "starting_structure": "a calculated one from the Alexandria database"}, "ground_state": {"method": "r²SCAN", "program": "our DFT code", "energy_above_hull_meV_per_atom": 197, "magnetic_order": "ferrimagnetic", "kind_of_order_is_decided_in_this_method": false}, "notes_on_the_results": {"notes": ["Within 1.5 eV of the Fermi level the density of states, per eV and atom and averaged over about 0.1 eV, is highest (1.86) at the lower end of that range. Within 1.5 eV of the Fermi level it is lowest (0.61) at +1.10 eV.", "The remaining notes are on the crystal's structure and ground state.", "The magnetic order is undecided, since the lowest states are too close to rank with confidence."]}, "run_times": {"this_property": ["Our DFT code, r²SCAN single point with density of states (4 atoms, 10×10×10 k-mesh, 5,508-point k-mesh for the density of states, spin-polarised): 86 s on 4 vCPUs (Intel Xeon)."]}}